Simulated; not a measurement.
{"formula": "K2TiOS2", "space_group": "C2/c", "property": "band gap", "method": {"name": "HSE06, without phonons or spin–orbit coupling, but for the values that name the coupling", "program": "dft", "known_error": "In our tests on 25 oxides of early transition metals to which it gave 2 to 4 eV, HSE06 missed the measured gap, mostly an edge of absorption, by 0.4 eV on average, and was usually too wide."}, "notes": ["Coordinates of k are in the reciprocal axes of the conventional cell."], "caution": "The crystal's structure or ground state is in some doubt; see the notes after the results.", "values": {"band_gap_eV": 2.56, "gap_type": "indirect", "valence_top_at": "Γ", "conduction_bottom_at": "zone-boundary point k = (1, 0, 0)", "least_direct_gap_eV": 2.6, "least_direct_gap_at": "Γ", "band_gap_with_spin_orbit_eV": 2.56}, "structure": {"cell": {"a": 12.686, "b": 6.407, "c": 6.894, "beta": 103.98}, "sites": [["K", "8f", 0.1505, 0.0566, 0.122], ["Ti", "4e", 0, 0.5891, 0.25], ["O", "4e", 0, 0.8546, 0.25], ["S", "8f", 0.1311, 0.4511, 0.5295]], "relaxed_in": "r²SCAN", "starting_structure": "a calculated one from the Open Quantum Materials Database"}, "ground_state": {"method": "r²SCAN", "program": "dft", "energy_above_hull_meV_per_atom": 48, "band_gap_eV": 1.81, "magnetic_order": "none"}, "notes_on_the_results": {"notes": ["Spin–orbit coupling doesn't change the gap in r²SCAN on this structure, and so is taken not to change HSE06's.", "The remaining notes are on the crystal's structure and ground state.", "The crystal's relaxation moved far from the starting structure."]}, "run_times": {"this_property": ["HSE06 single point (12 atoms, 48 k-points): 11 s on 16 vCPUs (Intel Xeon).", "r²SCAN+SOC single point with band energies (12 atoms, 48 k-points, with a search for the band edges over many further k-points): 18 s on 16 vCPUs (Intel Xeon).", "Together these used 7.7 vCPU-minutes.", "Of these, the runs added for a study of the band edges with spin–orbit coupling (methods run: r²SCAN+SOC) used 4.8 vCPU-minutes.", "A calculation may also rest on runs that weren't added for it."]}}